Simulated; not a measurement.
{"formula": "FeIr5", "space_group": "P4/mmm", "property": "Mössbauer parameters", "of": {"nucleus": "193Ir"}, "method": {"name": "r²SCAN", "program": "dft", "known_error": "These runs use the DFT code's usual PAW data, as the ground state did."}, "notes": ["The hyperfine field rests on the calculated magnetic order, leaves out its orbital and dipolar parts, which can be as large, and isn't given as a value. It has hardly been tested at this nucleus, and may be several times off.", "Spin–orbit coupling is left out, which can move the gradients at and beside Ir. In our tests it moved some heavy elements' by next to nothing, and Bi's in Bi₂Se₃ by over half.", "The gradients are those of the magnetic state, whose order, uneven filling of the orbitals or slight distortion can give a site a gradient or an asymmetry that the structure's symmetry forbids.", "The line was fitted to shifts from −2.26 to +0.26 mm/s, so one outside that range may be further off.", "The remaining notes are on the crystal's structure and ground state.", "r²SCAN puts the magnetic metals Cr, Fe and Co too low in energy beside many of their compounds, so one that has been made can seem unstable, most of all where that element is among its competing phases.", "r²SCAN can give a metal moments that are too large, or that the real one lacks, and can choose the wrong order."], "caution": "Some of these results are doubtful; see the notes after them.", "values": {"sites": {"Ir1": {"isomer_shift_mm_per_s": 0.06, "quadrupole_splitting_mm_per_s": -0.09, "Vzz_1e21_V_per_m2": -0.58, "asymmetry": 0, "Vzz_axis": "along c", "contact_hyperfine_field_T": null}, "Ir2": {"isomer_shift_mm_per_s": 0.03, "quadrupole_splitting_mm_per_s": -0.16, "Vzz_1e21_V_per_m2": -1.03, "asymmetry": 0, "Vzz_axis": "along c", "contact_hyperfine_field_T": null}, "Ir3": {"isomer_shift_mm_per_s": 0.29, "quadrupole_splitting_mm_per_s": 0.67, "Vzz_1e21_V_per_m2": 4.32, "asymmetry": 0, "Vzz_axis": "along c", "contact_hyperfine_field_T": null}}, "mean_isomer_shift_mm_per_s": 0.14}, "structure": {"cell": {"a": 2.72, "c": 11.243}, "sites": [["Fe", "1a", 0, 0, 0], ["Ir", "1d", 0.5, 0.5, 0.5], ["Ir", "2g", 0, 0, 0.3295], ["Ir", "2h", 0.5, 0.5, 0.1581]], "relaxed_in": "r²SCAN", "starting_structure": "a calculated one from the Alexandria database"}, "ground_state": {"method": "r²SCAN", "program": "dft", "energy_above_hull_meV_per_atom": 41, "magnetic_order": "antiferromagnetic"}, "notes_on_the_results": {"notes": ["The parameters are for atoms at rest. Velocities are for the γ ray of 73 keV. The splitting has the sign of eQVzz, for the ground level's tabulated quadrupole moment Q of +751 mb (Stone, IAEA, INDC(NDS)-0833, 2021). A site's number counts its element's sites in the structure's order.", "At Ir1, a coarser mesh of k-points changes the quadrupole splitting by 0.01 mm/s.", "At Ir1 the calculation gives a contact hyperfine field of zero.", "At Ir2, a coarser mesh of k-points changes the quadrupole splitting by 0.03 mm/s.", "At Ir2 the calculation gives a contact hyperfine field of size 3.1 T.", "At Ir3 the calculation gives a contact hyperfine field of zero.", "By Löwdin's projections in the DFT code, Ir1's d orbitals hold 7.85 electrons, and dxy + dx²−y² − (dxz + dyz)/2 − dz² is +0.01, with z along the axis of Vzz; Ir2's d orbitals hold 7.86 electrons, and dxy + dx²−y² − (dxz + dyz)/2 − dz² is −0.01, with z along the axis of Vzz; Ir3's d orbitals hold 7.96 electrons, and dxy + dx²−y² − (dxz + dyz)/2 − dz² is −0.06, with z along the axis of Vzz. These counts move charge from anions to cations, so they compare only between sites with like neighbours, and to about 0.03 electron. A positive imbalance makes Vzz more positive, but uneven p orbitals, which aren't counted, often outweigh it.", "The isomer shift is against Ir metal, from the density at the nucleus by a straight line that is fitted to the measured shifts of 7 sites. So few sites make the known error itself unsure, and five of them are complex ions, which we calculated in salts of our own choice.", "The remaining notes are on the crystal's structure and ground state.", "Another structure of this formula, one from Alexandria in space group Cmmm, lies 19 meV per atom below the crystal."]}, "run_times": {"this_property": ["r²SCAN single point with electric field gradients, 3 runs (12 atoms, 1,152 k-points, spin-polarised): 81 to 92 s each on 16 vCPUs (Intel Xeon), summing to 4.4 min.", "r²SCAN search for the lowest filling of the orbitals with electric field gradients (12 atoms, 1,152 k-points, spin-polarised): 3.1 min on 16 vCPUs (Intel Xeon).", "r²SCAN single point with electric field gradients on a coarser k-mesh as a check (12 atoms, 486 k-points, spin-polarised): 1.8 min on 4 vCPUs (Intel Xeon).", "r²SCAN single point (12 atoms, 486 k-points, spin-polarised): 21 s on 16 vCPUs (AMD EPYC).", "Together these used 2.2 vCPU-hours."]}}